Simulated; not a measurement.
{"subject": "Diffusion of one Ag adatom on one layer of pseudomorphic Ag on Pt(111)", "series": ["Adatoms on one layer of pseudomorphic Ag on Pt(111), in which the adatom changes", "Ag adatoms on Pt(111), with a pseudomorphic cap beneath them, in which the cap changes"], "substrate": "The cell has Ag₁₆Pt₄₈ and one adatom, in 11.08 × 11.08 Å at 60°, and is 22.3 Å high. It was cut from the fcc crystal (a = 3.918 Å in PBEsol), with close-packed rows along x, and its lowest 32 atoms are held. The added element's arrangement is a chosen model, begun on the sites that continue the metal's own stacking, and wasn't compared with others, such as mixed, clustered or misfitted ones. The clean slab was relaxed in each semilocal method, also from one random shake, which found nothing lower by over 0.02 eV. No other reconstruction was tried, whatever the real face does.", "method": {"PBEsol": "Plane-wave PAW in the DFT code, with a cutoff of 420 eV (the middle of a smooth one), 3 × 3 k-points centred on Γ, Gaussian smearing of 0.15 eV extrapolated to zero, and a dipole correction. Sites and saddles were run without spin, unless a test of each found a lower magnetic state. Each site and saddle is converged to 0.03 eV/Å on DFT's own forces, and each saddle's DFT curvature along its path is negative or nearly zero, unless a doubt says otherwise. Forces had an SCF tolerance of 1e-6 eV an atom, which is looser than the default. Each energy had the default, and the program's search for lower electronic states. In a magnetic slab that search keeps the order of the slab's moments.", "r²SCAN+rVV10": "Converged in the same way at its own lattice constant (+0.2%), with a cutoff of 570 eV. Its points began at PBEsol's, and it had no search of its own for other sites or paths.", "RPBE": "Converged in the same way at its own lattice constant (+1.9%), with a cutoff of 420 eV. Its points began at PBEsol's, and it had no search of its own for other sites or paths.", "search": "The learned potential PET-MAD-S v1.6.0, corrected to this case's 9 PBEsol points, proposed the structures. From 6 unlike places it found 2 sites and traced 1 path between sites, and 4 exchanges with one surface atom, of which DFT followed the lowest if it came within about 0.6 eV of the hops. Every energy here is DFT's, but which sites a saddle joins, and the stability of each point in other directions, rest on that corrected potential. An exchange that DFT didn't follow can still end far below the adatom's lowest site.", "left_out": "The energies have no zero-point or thermal part, and no spin–orbit coupling. The cell is neutral, and the surface has no defects but those named."}, "known_errors": ["No measurement on a strained, capped, alloyed or partly covered metal was compared. Against 87 measured barriers on flat faces, mostly of metals, r²SCAN+rVV10's median error is 26% (0.08 eV), more often too high than too low, which misses our mark of 20%. Between cases that share an adatom or a substrate and differ by over 0.1 eV, it has the right order in 169 of 186 pairs, with a mean error of 47% of the mean difference. The measurements have errors too, and those of different laboratories sometimes differ severalfold. On the 67 that all three have, the median errors are 25% in r²SCAN+rVV10, 26% in PBEsol and 19% in RPBE.", "Against 26 measured adsorption energies of metal atoms, nearly all on metals, r²SCAN+rVV10's median error is 26% (0.53 eV; always guessing the measured median gives 15%), and it binds too strongly in 21. That misses our mark of 10%.", "A harder search from other starts, begun on another potential, was made for 24 random cases of this sort. It changed none of 31 barriers by over 0.03 eV, and 2 more had a value in only one of the searches. Rearranged structures are only met by chance, and it met one over 0.1 eV below the usual search's lowest in 1 of those cases. In one its lowest site was 1.6 eV (20%) higher.", "In 15 random cases on flat metals, two more layers with a finer k-mesh and more vacuum changed barriers by a mean of 0.01 eV (2% of their mean size) and at most 0.03 eV, and adsorption energies by a mean of 0.04 eV (1% or less of their mean size) and at most 0.14 eV. In 1 case the larger cell gave no barrier. In one more the two cells' lowest sites were unlike structures, 2.8 eV apart.", "In 11 random cases on flat metals, a wider cell changed barriers by a mean of 0.01 eV (3% of their mean size) and at most 0.07 eV, and adsorption energies by a mean of 0.04 eV (1% of their mean size) and at most 0.11 eV. In one more the two cells' lowest sites were unlike structures, 1.1 eV apart."], "meanings": "An adsorption energy is from the clean slab and the free atom, and is negative where the atom binds. A barrier for hopping is the highest saddle on the lowest route that was found from the adatom's lowest site to a copy of it, less that site's energy. A structure counts as rearranged, and not as a site, if an atom of the slab has left its place, or if the adatom lies over 2 Å below where it would touch the slab from above (by covalent radii).", "doubts": ["Some of these results are doubtful; see the notes after them."], "energies_eV": {"barrier for hopping, in the easiest direction": {"PBEsol": 0.062, "r²SCAN+rVV10": 0.055, "RPBE": 0.04}, "adsorption energy": {"PBEsol": -2.486, "r²SCAN+rVV10": -2.572, "RPBE": -1.672}}, "agreement_between_methods": ["The barrier for hopping spans 0.022 eV among these 3 methods, or 42% of their mean size.", "The adsorption energy spans 0.900 eV among these 3 methods, or 40% of their mean size.", "They agree on the sign of each energy that more than one of them gives."], "rates_per_second": {"about": "At 25, 100, 250 and 400 °C, for crossing one copy of that saddle from the site that its barrier counts from, by transition-state theory with no tunnelling or recrossing. Every method takes PBEsol's prefactors, which treat the adatom alone, on a held slab, as a quantum harmonic oscillator. The prefactors haven't been checked against measurements, and an error of 0.1 eV in a barrier changes a rate 49-fold at 25 °C and 5.6-fold at 400 °C.", "hopping, in the easiest direction": {"prefactor": "1.3e12, 1.3e12, 1.3e12, 1.3e12 (from vibrations of 1.7, 1.7 and 4.0 THz at the site, and 2.3 and 4.0 THz across the saddle)", "note": "The barrier is under 3 kT from 25 °C in PBEsol, r²SCAN+rVV10 and RPBE. The motion is then no longer by separate hops, and the rate is only a scale.", "PBEsol": "1.2e11, 1.9e11, 3.3e11, 4.5e11", "r²SCAN+rVV10": "1.5e11, 2.4e11, 3.9e11, 5.1e11", "RPBE": "2.8e11, 3.8e11, 5.4e11, 6.6e11", "fastest_over_slowest": "2.4, 2, 1.6, 1.5"}}, "routes_in_PBEsol": {"barrier for hopping, in the easiest direction": "Routes of this height span the whole plane. On the corrected potential one of them has 2 moves, of 1.6 and 1.6 Å, and advances by (1.4, -2.4) Å."}, "sites_and_saddles_in_PBEsol": {"lowest site": {"place": "an fcc hollow (above no atom of the second layer)", "nearest_neighbours_A": "2 Ag at 2.69, 1 Ag at 2.70", "height_over_the_clean_slab's_outermost_atom_A": 2.13, "most_displaced_atom_of_the_slab": "Ag, by 0.03 Å", "adatom's_Bader_charge_e": 0.07, "adatom's_Hirshfeld_moment_muB": 0.0, "change_in_the_work_function_eV": -0.33, "atoms_around_the_adatom_A": "Ag 0.00 0.00 0.00; Ag 0.00 1.62 -2.15; Ag -1.40 -0.81 -2.15; Ag 1.41 -0.81 -2.15; Ag -2.77 1.60 -2.11; Ag 2.77 1.60 -2.11; Ag 0.00 -3.20 -2.11"}, "saddle of the hop": {"energy_over_the_lowest_site_eV": 0.062, "place": "a bridge", "nearest_neighbours_A": "2 Ag at 2.64, 1 Ag at 3.11, 1 Ag at 3.14", "height_over_the_clean_slab's_outermost_atom_A": 2.14, "most_displaced_atom_of_the_slab": "Ag, by 0.09 Å", "adatom's_Bader_charge_e": 0.07, "adatom's_Hirshfeld_moment_muB": 0.0, "change_in_the_work_function_eV": -0.33, "adatom's_rough_share_of_the_motion_along_the_path": 0.97, "atoms_around_the_adatom_A": "Ag 0.00 0.00 0.00; Ag -1.43 0.02 -2.21; Ag 1.43 0.02 -2.21; Ag 0.00 -2.34 -2.05; Ag 0.00 2.38 -2.05; Ag -2.78 -2.39 -2.12; Ag 2.78 -2.39 -2.12; Ag -2.78 2.43 -2.13; Ag 2.78 2.43 -2.13"}, "other site 1": {"energy_over_the_lowest_site_eV": 0.008, "place": "an hcp hollow (above an atom of the second layer)", "nearest_neighbours_A": "3 Ag at 2.70", "height_over_the_clean_slab's_outermost_atom_A": 2.14, "most_displaced_atom_of_the_slab": "Pt, by 0.03 Å", "adatom's_Bader_charge_e": 0.07, "adatom's_Hirshfeld_moment_muB": 0.0, "change_in_the_work_function_eV": -0.33, "atoms_around_the_adatom_A": "Ag 0.00 0.00 0.00; Ag 1.40 0.80 -2.16; Ag -1.40 0.80 -2.16; Ag 0.00 -1.62 -2.16; Ag 0.00 3.19 -2.12; Ag -2.77 -1.60 -2.12; Ag 2.77 -1.60 -2.12"}}, "clean_surface": {"work_function_eV": {"PBEsol": 4.84, "r²SCAN+rVV10": 4.78, "RPBE": 4.47}, "top_layer's_d_band_centre_from_the_Fermi_level_eV": {"PBEsol": {"Ag": -3.89}}, "largest_Hirshfeld_moment_of_an_atom_muB": {"PBEsol": 0.0, "r²SCAN+rVV10": 0.28, "RPBE": 0.0}}, "free_atom": {"moment_muB": {"PBEsol": 1.0, "r²SCAN+rVV10": 1.0, "RPBE": 1.0}}, "notes_on_the_results": {"doubts": ["The clean slab is magnetic in r²SCAN+rVV10 (up to 0.28 μB on an atom), but not in PBEsol and RPBE. That magnetism may be an error of the functional, which its values then carry."]}, "run_times": ["r²SCAN+rVV10 relaxation of a bulk metal in the DFT code (1 atoms): 10 s on 8 vCPUs (AMD EPYC).", "r²SCAN+rVV10 relaxation of a clean slab (64 atoms): 1,528 s on 16 vCPUs (AMD EPYC).", "PBEsol relaxation of a bulk metal in the DFT code (1 atoms): 7 s on 8 vCPUs (AMD EPYC).", "PBEsol relaxation of a clean slab, 2 runs (64 atoms): 36 to 201 s each on 16 vCPUs (AMD EPYC).", "search for sites and paths on the learned potential PET-MAD-S v1.6.0 (65 atoms): 212 s on 8 vCPUs (AMD EPYC).", "PBEsol single points that steer the search in the DFT code, 2 runs (65 atoms): 23 to 81 s each on 16 vCPUs (AMD EPYC).", "search for sites and paths on the learned potential PET-MAD-S v1.6.0, corrected to the DFT points so far, 4 runs (65 atoms): 63 to 157 s each on 8 vCPUs (AMD EPYC, Intel Xeon).", "PBEsol points that settle a minimum, and its search for lower states, in the DFT code, 2 runs (65 atoms): 194 to 199 s each on 16 vCPUs (AMD EPYC).", "PBEsol points that settle a saddle, and its search for lower states, in the DFT code (65 atoms): 203 s on 16 vCPUs (AMD EPYC).", "PBEsol single point of a clean slab, with the search for lower states, in the DFT code (64 atoms): 176 s on 16 vCPUs (AMD EPYC).", "PBEsol states of a free atom in the DFT code (1 atoms): 9 s on 8 vCPUs (AMD EPYC).", "PBEsol single points for the adatom's vibrations in the DFT code, 2 runs (65 atoms): 103 to 149 s each on 16 vCPUs (AMD EPYC).", "r²SCAN+rVV10 single point of a clean slab, with the search for lower states, in the DFT code (64 atoms): 510 s on 16 vCPUs (AMD EPYC).", "r²SCAN+rVV10 states of a free atom in the DFT code (1 atoms): 38 s on 8 vCPUs (AMD EPYC).", "r²SCAN+rVV10 points that settle a minimum, and its search for lower states, in the DFT code, 2 runs (65 atoms): 459 to 576 s each on 16 vCPUs (AMD EPYC).", "r²SCAN+rVV10 points that settle a saddle, and its search for lower states, in the DFT code (65 atoms): 476 s on 16 vCPUs (AMD EPYC).", "RPBE relaxation of a bulk metal in the DFT code (1 atoms): 8 s on 8 vCPUs (AMD EPYC).", "RPBE relaxation of a clean slab, 2 runs (64 atoms): 39 to 215 s each on 16 vCPUs (AMD EPYC).", "RPBE single point of a clean slab, with the search for lower states, in the DFT code (64 atoms): 204 s on 16 vCPUs (AMD EPYC).", "RPBE states of a free atom in the DFT code (1 atoms): 10 s on 8 vCPUs (AMD EPYC).", "RPBE points that settle a minimum, and its search for lower states, in the DFT code, 2 runs (65 atoms): 189 to 227 s each on 16 vCPUs (AMD EPYC).", "RPBE points that settle a saddle, and its search for lower states, in the DFT code (65 atoms): 213 s on 16 vCPUs (AMD EPYC)."]}